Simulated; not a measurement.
{"formula": "Sc5Au4In", "space_group": "P4/mmm", "property": "optical response and colour of a metal", "method": {"name": "r²SCAN", "program": "dft", "known_error": "In our tests on 21 metals, its reflectance near 633 nm missed the measured one by 4 percentage points in the median, but by 19 to 28 in copper, TiN and AuAl₂, and in an earlier test by 38 in VN."}, "notes": ["The spectrum is that of independent particles, without local fields or spin–orbit coupling. The free electrons' damping isn't calculated, but taken as 0.1 eV. The transitions between bands are smeared by 0.1 eV, and their lifetimes, which would smooth peaks and dips, are left out.", "A reflectance is a flat surface's at normal incidence, and the colour is that of its mirror reflection in daylight. They and ε are means over polarisations. The film is free-standing and has that mean ε, and the sunlight is AM1.5G. The sphere is far smaller than the wavelength, and a value for a range is a mean over photon energy.", "r²SCAN puts the filled d bands of Au too high, so any transitions from them begin too low, in a true metal by some tenths of an eV.", "The lowest plasmon is taken as the first energy at which ε₁ rises through zero with an ε₂ under 2, or under 5 if that zero is sharp. The strongest peak of energy loss can lie far higher. Over 8 eV ε₁ often grazes zero, so the plasmon can be many eV wide, and another zero could have counted. Its energy hasn't been tested against measurement."], "structure": {"cell": {"a": 3.379, "c": 17.515}, "sites": [["Sc", "1a", 0, 0, 0], ["Sc", "2g", 0, 0, 0.1938], ["Sc", "2g", 0, 0, 0.3867], ["Au", "2h", 0.5, 0.5, 0.0961], ["Au", "2h", 0.5, 0.5, 0.2922], ["In", "1d", 0.5, 0.5, 0.5]], "relaxed_in": "r²SCAN", "starting_structure": "a calculated one from the Alexandria database"}, "values": {"unscreened_plasma_energy_of_free_electrons_eV": 4.69, "least_unscreened_plasma_energy_over_polarisations_eV": 4.27, "polarisation_of_plasmon_and_onset": "across c", "lowest_plasmon_eV": 12.04, "interband_onset_eV": null, "reflectance_percent": {"450 nm": 38, "550 nm": 38, "633 nm": 44, "650 nm": 45}, "permittivity_at_633_nm": {"ε1": -1.0, "ε2": 9.7}, "interband_ε2": {"0.5 eV": 61, "0.75 eV": 24, "1 eV": 14, "1.25 eV": 13, "1.5 eV": 12, "2 eV": 9.3, "3 eV": 9.2, "5 eV": 8.8}, "plasmonic_quality_−ε1/ε2_at_633_nm": 0.11, "colour_CIELAB": {"L*": 69, "a*": 5, "b*": 2, "C*": 5}, "sunlight_absorbed_by_an_opaque_piece_percent": 45, "daylight_through_a_10_nm_film_percent": 44, "width_of_hyperbolic_range_eV": 0.0, "absorption_of_a_small_sphere_in_water_um2_per_um3": {"400 to 700 nm": 22, "700 to 1350 nm": 9.5}, "mean_interband_ε2_from_800_to_2500_nm": 20}, "ground_state": {"method": "r²SCAN", "program": "dft", "energy_above_hull_meV_per_atom": 13, "magnetic_order": "none"}, "notes_on_the_results": {"notes": ["The free electrons' plasma energy is 4.69 eV (4.9 across c and 4.3 along c). The plasmon is given for light polarised across c, where the crystal conducts best. That polarisation's ε₁ first rises through zero at 2.16 eV, but with an ε₂ of 9.2 that is too damped to count as a plasmon. The lowest zero that is sharp, or has little loss, is the plasmon at 12.04 eV.", "Up to 8 eV, the mean ε₂ of the transitions between bands has a local peak of 13 at 5.6 eV. For light polarised across c, the ε₂ of the transitions between bands is already over 1 at 0.3 eV, the lowest energy that is looked at, so no onset is given. A clear window, in which it stays under 1 just above the plasmon, is looked for only where the plasmon lies under 5 eV.", "The absorption of a small sphere of it in water has no strong, clear peak between 0.5 and 5 eV. The sphere's plasmon needs ε₁ near −3.5 and a small ε₂.", "From 2.07 eV to 2.16 eV, ε₁ is negative for one polarisation and positive for another. But to count as hyperbolic it has to be larger in size than ε₂ in both, and no such range is 0.05 eV wide. Within that stretch it comes nearest at 2.10 eV, where ε is −0.32 + 9.5i across c and 0.36 + 8.8i along c."]}, "run_times": {"this_property": ["r²SCAN single point with independent-particle optics (10 atoms, 324 k-points, 162-point k-mesh for the optics, 159 bands, k·p interpolation between the k-points): 86 s on 4 vCPUs (AMD EPYC)."]}}